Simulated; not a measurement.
{"formula": "Y3Zn2Si3", "space_group": "Cmcm", "property": "Bader charges", "method": {"name": "r²SCAN, with Bader's analysis of the density", "program": "our DFT code", "known_error": "In our tests on over 100 crystals, our DFT code's and VASP's mean charges of an element differed by 0.01 e in the median, and by about 0.3 e at most, in perchlorates, where our DFT code's match a calculation with all the electrons."}, "notes": ["Sites are numbered by element in the order of the structure's list, and are given only where an element's atoms differ by 0.05 e or more.", "A Bader charge is not an oxidation state: in a salt it's usually smaller, and in an alloy it also counts how the atoms share the space.", "Our own script averages the atoms' charges, and gives any maximum of the density on a bond between two like atoms of a non-metal or metalloid to those atoms.", "Electrons between the atoms, as in an electride, count as an atom's unless the density has a maximum there."], "structure": {"cell": {"a": 4.095, "b": 10.675, "c": 14.812}, "sites": [["Y", "4c", 0, 0.0644, 0.25], ["Y", "8f", 0, 0.3584, 0.0971], ["Zn", "8f", 0, 0.3536, 0.6191], ["Si", "4c", 0, 0.7879, 0.25], ["Si", "8f", 0, 0.0785, 0.0539]], "relaxed_in": "r²SCAN", "starting_structure": "a calculated one from the Alexandria database"}, "values": {"mean_charges_e": {"Y": 1.61, "Zn": -0.67, "Si": -1.16}, "charges_of_unlike_sites_e": {"Y1": 1.56, "Y2": 1.63, "Si1": -1.46, "Si2": -1.02}, "mean_basin_volumes_Å3": {"Y": 16.5, "Zn": 19.1, "Si": 24.7}}, "ground_state": {"method": "r²SCAN", "program": "our DFT code", "energy_above_hull_meV_per_atom": 88, "magnetic_order": "none"}, "run_times": {"this_property": ["Our DFT code, r²SCAN single point with Bader charges (16 atoms, 288 k-points): 8 s on 16 vCPUs (AMD EPYC)."]}}